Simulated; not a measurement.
{"formula": "TlAgUTe3", "space_group": "Cmcm", "property": "orbital make-up of the electronic states", "method": {"name": "r²SCAN+rVV10, with Löwdin's projections of the states", "program": "our DFT code", "known_error": "In our tests on 61 crystals, our DFT code and VASP agreed within 0.05 eV on a centre and 1 point on a share nine times in ten, but another choice of orbitals often changes a share by 10 to 60% of itself, and typically moves a centre by 0.1 eV, or by 0.3 for an early metal's d and 0.7 for a metal's p."}, "notes": ["Our DFT code projects the states on free atoms' orbitals, made orthogonal by Löwdin's method, and our own script averages over energy, so counts and shares are approximate.", "A shell's centre is the mean energy of the middle 80% of its filled states, over all its element's atoms, and its marks are the means around their 10% and 90% points. Its count includes its share of the bonds, so a formally empty shell has one too.", "Energies are from the Fermi level, and states are counted down to −12 eV, or −17 for Tl 6s, Tl 6p, U 6d, Te 5s and Te 5p. A shell may have gaps between its marks, so its centre is a mean and needn't be a level. Weight in a distant band can pull a mark far out, and the centre too.", "In reality the 5f states of U are much changed by spin–orbit coupling and by correlation, which are left out, so their figures are only a rough guide.", "Densities of states are of both spins, and are converged to about 5%, except beside narrow peaks and in dips. Those at the Fermi level are averaged over about 0.1 eV, so beside a steep edge they take in its tail.", "The rest of the states lies in shells that aren't named, such as most elements' outer s, or in no orbital, as between the atoms. Most metals' empty p shells aren't projected on, so their neighbours' counts and shares take in part of that weight.", "The d shell of U is wide enough to take in part of the neighbours' states, so its weight in the filled states and at the Fermi level can be too high.", "These states are calculated without spin–orbit coupling, which would split Te 5p and Tl 6p.", "The remaining notes are on the crystal's structure and ground state.", "A partly filled 5f shell has several states in r²SCAN, and a calculation can end in one that is up to 0.1 eV per atom above the lowest, with another gap and another ranking of the magnetic orders. In our tests, r²SCAN's volumes for metals with moments on uranium ran from 4% too small to 7% too large.", "DFT can miss strong correlation in the 5f bands of uranium, so the real states at the Fermi level may be quite different.", "r²SCAN+rVV10 can give a metal moments that are too large, or that the real one lacks, and can choose the wrong order."], "caution": "The crystal's structure or ground state is in some doubt; see the notes after the results.", "values": {"filled_shells": {"Tl 6s": {"electrons_per_atom": 1.9, "centre_eV": -5.21, "lower_mark_eV": -6.3, "upper_mark_eV": -1.8}, "Tl 6p": {"electrons_per_atom": 1.0, "centre_eV": null, "lower_mark_eV": null, "upper_mark_eV": -1.5}, "Ag 4d": {"electrons_per_atom": 9.8, "centre_eV": -4.63, "lower_mark_eV": -5.1, "upper_mark_eV": -3.0}, "U 6d": {"electrons_per_atom": 2.5, "centre_eV": null, "lower_mark_eV": null, "upper_mark_eV": -1.4}, "U 5f": {"electrons_per_atom": 3.0, "centre_eV": -0.84, "lower_mark_eV": -2.0, "upper_mark_eV": -0.2}, "Te 5s": {"electrons_per_atom": 1.7, "centre_eV": -11.0, "lower_mark_eV": -11.7, "upper_mark_eV": -8.4}, "Te 5p": {"electrons_per_atom": 4.3, "centre_eV": -2.44, "lower_mark_eV": -4.8, "upper_mark_eV": -1.0}}, "states_at_the_fermi_level_per_eV_per_atom": 0.38, "mean_states_per_eV_per_atom_in_ranges_from_the_fermi_level": {"−1.5 to 0 eV": 0.77, "−0.3 to 0 eV": 0.29, "0 to 0.3 eV": 0.33, "0 to 1.5 eV": 0.55}, "shares_at_the_fermi_level_percent": {"U 5f": 73, "Te 5p": 15, "U 6d": 6, "Tl 6p": 1, "Ag 4d": 1, "Te 5s": 1, "the rest": 2}, "states_at_the_fermi_level_per_eV_per_atom_of_its_element": {"Tl 6s": 0.004, "Tl 6p": 0.025, "Ag 4d": 0.021, "U 6d": 0.14, "U 5f": 1.67, "Te 5s": 0.006, "Te 5p": 0.12}}, "structure": {"cell": {"a": 4.404, "b": 15.089, "c": 11.399}, "sites": [["Tl", "4c", 0, 0.2413, 0.25], ["Ag", "4c", 0, 0.5362, 0.25], ["U", "4a", 0, 0, 0], ["Te", "4c", 0, 0.9208, 0.25], ["Te", "8f", 0, 0.362, 0.5482]], "relaxed_in": "r²SCAN+rVV10", "starting_structure": "a calculated one from the Open Quantum Materials Database"}, "ground_state": {"method": "r²SCAN+rVV10", "program": "our DFT code", "energy_above_hull_meV_per_atom": 0, "magnetic_order": "antiferromagnetic"}, "notes_on_the_results": {"notes": ["Part of Tl 6p lies far down, among the s bands, which pull its lower mark down to −11.1 eV, and can pull its centre too, which comes out at −4.19 eV, so neither is given as a value.", "Part of U 6d lies far down, among the s bands, which pull its lower mark down to −10.5 eV, and can pull its centre too, which comes out at −3.53 eV, so neither is given as a value.", "Within 1.5 eV of the Fermi level the density of states, per eV and atom and averaged over about 0.1 eV, is highest (1.79) at the upper end of that range. Within 1.5 eV of the Fermi level it is lowest (0.20) at −0.25 eV.", "The remaining notes are on the crystal's structure and ground state.", "The ground state's moments on uranium are the spins alone, without the orbital moments that spin–orbit coupling brings. The real moments on uranium, and their order, may be quite different, and in many such metals they vanish."]}, "run_times": {"this_property": ["Our DFT code, r²SCAN+rVV10 single point with density of states (12 atoms, 243 k-points, 1,536-point k-mesh for the density of states, spin-polarised): 9.6 min on 16 vCPUs (AMD EPYC)."]}}